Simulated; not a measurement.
{"formula": "PdSe2", "space_group": "Cmce", "property": "Bader charges", "method": {"name": "r²SCAN+rVV10, with Bader's analysis of the density", "program": "our DFT code", "known_error": "In our tests on over 100 crystals, our DFT code's and VASP's mean charges of an element differed by 0.01 e in the median, and by about 0.3 e at most, in perchlorates, where our DFT code's match a calculation with all the electrons."}, "notes": ["A Bader charge is not an oxidation state: in a salt it's usually smaller, and in an alloy it also counts how the atoms share the space.", "Our own script averages the atoms' charges, and gives any maximum of the density on a bond between two like atoms of a non-metal or metalloid to those atoms.", "Electrons between the atoms, as in an electride, count as an atom's unless the density has a maximum there."], "values": {"mean_charges_e": {"Pd": 0.3, "Se": -0.15}, "mean_basin_volumes_Å3": {"Pd": 15.6, "Se": 23.9}}, "structure": {"cell": {"a": 3.747, "b": 6.378, "c": 10.608}, "sites": [["Pd", "4a", 0, 0, 0], ["Se", "8f", 0, 0.1661, 0.3763]], "relaxed_in": "r²SCAN+rVV10", "starting_structure": "a calculated one from the Open Quantum Materials Database"}, "ground_state": {"method": "r²SCAN+rVV10", "program": "our DFT code", "energy_above_hull_meV_per_atom": 26, "magnetic_order": "none"}, "notes_on_the_results": {"notes": ["The remaining notes are on the crystal's structure and ground state.", "The crystal lies 26 meV per atom above another structure of this formula, one built by analogy with a form of PtSe₂, in space group P-3m1.", "Another structure of this formula, a measured one (COD 1539273) in space group Pbca, lies 17 meV per atom below the crystal."]}, "run_times": {"this_property": ["Our DFT code, r²SCAN+rVV10 single point with Bader charges (6 atoms, 845 k-points): 32 s on 4 vCPUs (AMD EPYC)."]}}